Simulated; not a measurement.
{"reaction": "W(CO)5(PEt3) → W(CO)4(PEt3) + CO", "what": "Loss of CO from pentacarbonyl(triethylphosphine)tungsten as a neutral molecule, in the gas", "ligands": {"CO": "carbonyl", "PEt3": "triethylphosphine"}, "about": "Each species is calculated as one uncharged molecule in vacuum, in its lowest form found, whatever its form in a real solid, liquid or vapour. Molecules are chosen to fill series, and some have never been made.", "series": ["Loss of CO from M(CO)5(PEt3) as a neutral molecule, in the gas", "Loss of CO from W(CO)5Z (Z neutral) as a neutral molecule, in the gas"], "method": {"program": "The DFT code, in Gaussian basis sets, with all electrons and scalar relativity (X2C).", "structures": "Shapes, conformers and spins were searched with the learned potential OrbMol-v2. The lowest few of each spin were then relaxed in PBE0-D3(BJ), which also gave the harmonic vibrations. That used x2c-TZVPPall on C and H, and the energies' basis on other atoms.", "energies": "Single points on those structures, each with a search for lower electronic states, in x2c-TZVPPall (quadruple zeta from K on) with added diffuse functions, and with no counterpoise correction. Open shells are unrestricted, and so is a singlet where that lowers it. Each species has the spin that is lowest in ωB97M-V, which is the main method. ωB97M(2) is a double hybrid. Its second-order term can fail badly for a partly filled d shell, above all in the first row.", "CCSD(T)": "On restricted Hartree–Fock orbitals, in x2c-TZVPPall, plus MP2's change on going to x2c-QZVPPall with added diffuse functions. Hf to Hg instead have cc-pwCVTZ-PP and cc-pwCVQZ-PP, with core potentials. The valence is correlated, with any shells just under it, and the rest is frozen. It isn't extrapolated to a complete basis.", "thermal_terms": "An ideal gas at 1 bar, of rigid rotors with PBE0-D3(BJ)'s unscaled harmonic vibrations. The entropy of modes under about 100 cm⁻¹ is damped by Grimme's formula. Only one conformer counts, so entropies and free energies of floppy molecules are rough. All the methods share these terms, and the spin–orbit shift.", "charges_and_bond_orders": "Intrinsic charges and spin populations come from the DFT code's own form of intrinsic atomic orbitals, and bond orders are Wiberg–Mayer indices in similar orbitals.", "spin_orbit_coupling": "Its shift is that of self-consistent two-component PBE0, in a triple-zeta basis with spin–orbit core potentials on heavy atoms. A light degenerate radical has its first-order lowering instead, and a free F, Cl or Br atom has its hydride's shift plus that lowering (an atom's from the DFT code's built-in PBE atom)."}, "check_against_measurements": "On 25 measured binding enthalpies of neutral ligands (mostly CO on transition metals, and amines and ethers on group 13), ωB97M-V is off by a mean of 13 kJ/mol (12%), and misses the marks that were set beforehand. Its changes between like molecules are 52% off, and 23 of the 27 clear ones have the right sign. The other methods' mean errors are PBE0-D3(BJ) 14% (a miss), r²SCAN-D4 17% (a miss), ωB97M(2) 27% (a miss), CCSD(T) 9.9% on 18. CCSD(T)'s leaves out 2 cases with a free Cu atom or opposed spins, withheld by a rule made after this check showed that such values can be far off.", "check_of_the_search": "Of 139 random reactions that were searched again, with 2.5 times the effort and other random starts, 0 of 263 species and 2 of 32 saddles came out over 4 kJ/mol lower. The largest fall in a barrier was 41 kJ/mol (13%). The reaction enthalpies moved by a mean of 0.1 kJ/mol (0.04%). That leaves out 1 whose repeat hadn't ended.", "products_less_reactants": {"enthalpy_at_298_K_kJ_per_mol": {"ωB97M-V": 181.4, "PBE0-D3(BJ)": 199.5, "r²SCAN-D4": 202.2, "ωB97M(2)": 187.4, "CCSD(T)": 179.3}, "agreement": "The 5 values agree on its sign. They span 23 kJ/mol, or 13% of ωB97M-V's.", "its_parts_kJ_per_mol": {"ωB97M-V electronic energy": 190.6, "spin–orbit shift": -0.9, "PBE0-D3(BJ) zero-point energy": -10.4, "heating to 298 K": 2.1}, "PBE0-D3(BJ)_entropy_at_298_K_J_per_mol_K": 160, "ωB97M-V_Gibbs_energy_at_1_bar_kJ_per_mol": {"298 K": 134, "500 K": 100, "700 K": 68}, "D3(BJ)_dispersion's_part_of_PBE0's_value_kJ_per_mol": 14.7}, "the_broken_bond_in_PBE0-D3(BJ)": {"ligand": "CO", "distances_Å": {"W–C": 2.034}, "bond_order": 0.86, "relaxed_force_constant_N_per_m": 256, "ligand's_intrinsic_charge_e": -0.09, "ligand's_Bader_charge_e": -0.32, "electronic_energy_to_part_the_unrelaxed_fragments_kJ_per_mol": 234, "their_relaxation_afterwards_kJ_per_mol": {"the rest": -23, "the ligand": -2}}, "ceilings_on_the_rate": {"method": "A rough ceiling, as no path was searched: the equilibrium constant, times the rate at which the two products would rejoin if every collision of hard spheres 5 Å across did so, and at most kT/h. A barrier to rejoining, a change of spin or the need to line up makes the real rate lower, perhaps by powers of ten. It's the forward rate alone, in the high-pressure limit, so a small molecule at a reactor's pressure can be far slower, and a surface far faster. The rates aren't checked against measurements, and an error of 10 kJ/mol changes one 8-fold at 300 °C. The methods share their entropies, whose error can be tenfold too, and isn't in the spread.", "200 °C": {"log10_of_the_rate_per_s": {"ωB97M-V": -1.7, "PBE0-D3(BJ)": -3.7, "r²SCAN-D4": -4.0, "ωB97M(2)": -2.4, "CCSD(T)": -1.5}, "spread_across_methods_in_powers_of_ten": 2.5, "in_ωB97M-V": {"set_by": "the products' parting", "ΔH_kJ_per_mol": 180, "log10_of_the_prefactor_of_exp(−ΔH/RT)_per_s": 18.2}}, "300 °C": {"log10_of_the_rate_per_s": {"ωB97M-V": 1.8, "PBE0-D3(BJ)": 0.1, "r²SCAN-D4": -0.1, "ωB97M(2)": 1.2, "CCSD(T)": 2.0}, "spread_across_methods_in_powers_of_ten": 2.1, "in_ωB97M-V": {"set_by": "the products' parting", "ΔH_kJ_per_mol": 179, "log10_of_the_prefactor_of_exp(−ΔH/RT)_per_s": 18.1}}, "400 °C": {"log10_of_the_rate_per_s": {"ωB97M-V": 4.2, "PBE0-D3(BJ)": 2.8, "r²SCAN-D4": 2.6, "ωB97M(2)": 3.7, "CCSD(T)": 4.4}, "spread_across_methods_in_powers_of_ten": 1.8, "in_ωB97M-V": {"set_by": "the products' parting", "ΔH_kJ_per_mol": 178, "log10_of_the_prefactor_of_exp(−ΔH/RT)_per_s": 18.0}}}, "species": [{"species": "W(CO)5(PEt3)", "name": "pentacarbonyl(triethylphosphine)tungsten", "formula": "C11H15O5PW", "spin": "singlet", "spins_tried": ["singlet", "triplet", "quintet"], "starts_relaxed": {"by the learned potential": 62, "by DFT, until clearly higher": 6}, "in_PBE0-D3(BJ)": {"bonds_to_the_centre": [{"ligand": "CO", "count": 4, "distances_Å": {"W–C": 2.033}, "bond_order": 0.86, "relaxed_force_constant_N_per_m": 256, "ligand's_intrinsic_charge_e": -0.1}, {"ligand": "CO", "count": 1, "distances_Å": {"W–C": 2.006}, "bond_order": 0.94, "relaxed_force_constant_N_per_m": 291, "ligand's_intrinsic_charge_e": -0.08}, {"ligand": "PEt3", "count": 1, "distances_Å": {"W–P": 2.506}, "bond_order": 0.49, "relaxed_force_constant_N_per_m": 148, "ligand's_intrinsic_charge_e": 0.34}], "angles_degrees": {"C–W–C": [89, 90, 91, 179], "C–W–P": [89, 90, 179]}, "centre's_charge_e": {"intrinsic": 0.13, "Bader": 1.44}, "dipole_moment_D": 6.25, "highest_filled_level_eV": -6.32, "orbital_gap_eV": 4.96, "zero_point_energy_kJ_per_mol": 639.2, "entropy_at_298_K_J_per_mol_K": 662, "strongest_harmonic_infrared_bands_[cm⁻¹,km/mol]": [[412, 132], [599, 106], [2042, 4204], [2057, 1114], [2166, 230]], "atoms_Å": "W 0.000 0.000 0.000; C 1.846 0.515 0.681; O 2.882 0.803 1.069; C 0.598 -1.935 -0.177; O 0.931 -3.025 -0.273; C -1.862 -0.501 -0.646; O -2.913 -0.775 -1.003; C 0.576 0.367 -1.886; O 0.908 0.575 -2.961; C -0.630 1.923 0.202; O -0.993 3.001 0.317; C 0.212 1.859 3.653; C -1.001 0.973 3.429; P -0.675 -0.484 2.365; C -2.223 -1.439 2.587; C -2.171 -2.844 2.011; C 0.578 -1.444 3.299; C 0.245 -1.780 4.742; H 1.004 1.329 4.186; H 0.628 2.214 2.710; H -0.058 2.733 4.246; H -1.407 0.620 4.381; H -1.798 1.533 2.934; H -3.009 -0.855 2.101; H -2.462 -1.464 3.654; H -1.421 -3.457 2.513; H -3.135 -3.340 2.128; H -1.932 -2.832 0.948; H 1.505 -0.870 3.234; H 0.755 -2.352 2.717; H -0.660 -2.384 4.820; H 0.100 -0.882 5.345; H 1.057 -2.349 5.197"}}, {"species": "W(CO)4(PEt3)", "name": "tetracarbonyl(triethylphosphine)tungsten", "formula": "C10H15O4PW", "spin": "singlet", "spins_tried": ["singlet", "triplet", "quintet"], "starts_relaxed": {"by the learned potential": 78, "by DFT, until clearly higher": 9}, "in_PBE0-D3(BJ)": {"bonds_to_the_centre": [{"ligand": "CO", "count": 2, "distances_Å": {"W–C": 2.022}, "bond_order": 0.92, "relaxed_force_constant_N_per_m": 260, "ligand's_intrinsic_charge_e": -0.13}, {"ligand": "CO", "count": 1, "distances_Å": {"W–C": 1.933}, "bond_order": 1.29, "relaxed_force_constant_N_per_m": 369, "ligand's_intrinsic_charge_e": -0.1}, {"ligand": "CO", "count": 1, "distances_Å": {"W–C": 1.991}, "bond_order": 1.02, "relaxed_force_constant_N_per_m": 297, "ligand's_intrinsic_charge_e": -0.11}, {"ligand": "PEt3", "count": 1, "distances_Å": {"W–P": 2.481}, "bond_order": 0.49, "relaxed_force_constant_N_per_m": 146, "ligand's_intrinsic_charge_e": 0.34}], "angles_degrees": {"C–W–C": [87, 90, 91, 175], "C–W–P": [89, 92, 104, 165]}, "centre's_charge_e": {"intrinsic": 0.12, "Bader": 1.35}, "dipole_moment_D": 8.42, "highest_filled_level_eV": -5.82, "orbital_gap_eV": 3.8, "zero_point_energy_kJ_per_mol": 615.4, "entropy_at_298_K_J_per_mol_K": 625, "strongest_harmonic_infrared_bands_[cm⁻¹,km/mol]": [[415, 52], [2001, 1152], [2016, 2278], [2037, 875], [2127, 400]], "atoms_Å": "W 0.000 0.000 0.000; C -0.427 -1.970 0.159; O -0.614 -3.100 0.209; C 0.582 1.921 -0.259; O 0.961 2.988 -0.441; C 1.623 -0.523 -0.910; O 2.583 -0.836 -1.470; C 0.935 -0.047 1.757; O 1.468 -0.074 2.774; C -0.524 1.750 -3.816; C -1.714 1.674 -2.873; P -1.670 0.176 -1.827; C -1.978 -1.212 -2.976; C -3.196 -1.080 -3.875; C -3.166 0.300 -0.766; C -2.717 0.892 0.565; H -0.524 2.693 -4.364; H -0.541 0.942 -4.548; H 0.416 1.681 -3.265; H -1.707 2.522 -2.183; H -2.660 1.712 -3.420; H -1.064 -1.336 -3.561; H -2.047 -2.100 -2.343; H -3.100 -0.240 -4.565; H -4.110 -0.935 -3.296; H -3.326 -1.982 -4.475; H -3.969 0.886 -1.219; H -3.541 -0.716 -0.618; H -3.516 0.894 1.310; H -1.935 0.261 1.056; H -2.356 1.914 0.467"}}, {"species": "CO", "name": "carbon monoxide", "formula": "CO", "smiles": "[C-]#[O+]", "spin": "singlet"}], "run_times": ["search over shapes, conformers and spins, with the learned potential OrbMol-v2, 3 runs (2 to 33 atoms): 11 to 1,261 s each on 4 vCPUs (AMD EPYC, Intel Xeon).", "PBE0-D3(BJ) relaxations and vibrations, in the DFT code, 2 runs (31 to 33 atoms): 3,550 to 3,782 s each on 16 vCPUs (AMD EPYC).", "single points in four functionals, with PBE0's charges and bond orders, in the DFT code, 2 runs (31 to 33 atoms): 304 to 451 s each on 16 vCPUs (AMD EPYC).", "PBE0-D3(BJ) relaxations and vibrations, in the DFT code (2 atoms): 6 s on 4 vCPUs (AMD EPYC).", "single points in four functionals, with PBE0's charges and bond orders, in the DFT code (2 atoms): 9 s on 4 vCPUs (AMD EPYC).", "PBE0 single points without and with spin–orbit coupling, in the DFT code, 2 runs (31 to 33 atoms): 46 to 110 s each on 16 vCPUs (AMD EPYC, Intel Xeon).", "CCSD(T) in a triple-zeta basis, and MP2 in a quadruple-zeta one, in the DFT code, 2 runs (31 to 33 atoms): 107 to 170 s each on one H200.", "PBE0 single points without and with spin–orbit coupling, in the DFT code (2 atoms): 3 s on 4 vCPUs (AMD EPYC).", "CCSD(T) in a triple-zeta basis, and MP2 in a quadruple-zeta one, in the DFT code (2 atoms): 3 s on 4 vCPUs (AMD EPYC).", "PBE0-D3(BJ) single points of the two unrelaxed fragments, in the DFT code (31 atoms): 55 s on 16 vCPUs (AMD EPYC)."]}